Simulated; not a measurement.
{"formula": "Ba3Sn2", "space_group": "P4_32_12", "property": "effective masses", "method": {"name": "r²SCAN without spin–orbit coupling or phonons, as the bare bands' conductivity masses, averaged over each edge's carriers at 300 K", "program": "The DFT code and BoltzTraP2 26.3.1", "known_error": "In our tests against HSE06 with spin–orbit coupling, r²SCAN's mean masses were 8% off for the electrons of 12 semiconductors and 13% off for the holes of nine, which were mostly too light."}, "notes": ["A carrier's mass is the harmonic mean over directions.", "The distance to the next band is the least at one k-point, among the states within 0.1 eV of the edge.", "Spin–orbit coupling on its heavy atoms can change the masses markedly.", "Coordinates of k are in the reciprocal axes of the conventional cell."], "values": {"electron_mass_mₑ": 1.4, "electron_masses_by_direction_mₑ": {"in the ab plane": 1.3, "along c": 1.5}, "electron_density_of_states_mass_mₑ": 3.7, "effective_density_of_conduction_states_at_300_K_per_cm3": 1.8e+20, "conduction_bottom_at": "near k = (0.17, 0, 0)", "distance_to_the_next_conduction_band_eV": 0.0, "hole_mass_mₑ": 2.0, "hole_masses_by_direction_mₑ": {"in the ab plane": 2.1, "along c": 1.9}, "hole_density_of_states_mass_mₑ": 3.9, "effective_density_of_valence_states_at_300_K_per_cm3": 1.9e+20, "valence_top_at": "near k = (0.35, 0.35, 0)", "distance_to_the_next_valence_band_eV": 0.0}, "structure": {"cell": {"a": 6.68, "c": 18.021}, "sites": [["Ba", "4a", 0.1765, 0.1765, 0], ["Ba", "8b", 0.0834, 0.3411, 0.386], ["Sn", "8b", 0.0851, 0.1723, 0.7974]], "relaxed_in": "r²SCAN", "starting_structure": "a calculated one from the Materials Project"}, "ground_state": {"method": "r²SCAN", "program": "dft", "energy_above_hull_meV_per_atom": 0, "magnetic_order": "none"}, "notes_on_the_results": {"notes": ["The remaining notes are on the crystal's structure and ground state.", "At its size, the gap in r²SCAN is typically 20 to 40% too narrow, by our tests, and can be under half the real one."]}, "run_times": {"this_property": ["r²SCAN single point with band energies, 6 runs (20 atoms, 32 k-points): from 23 s (bands at 16 k-points) to 3.2 min (bands at 320 k-points) on 16 vCPUs (AMD EPYC), summing to 9.7 min.", "r²SCAN single point with band energies (20 atoms, 32 k-points, bands at 2 k-points): 28 s on 4 vCPUs (AMD EPYC).", "BoltzTraP2, band interpolation and Boltzmann transport (20 atoms, 14 bands, 393 irreducible k-points): 6 s on 4 vCPUs (AMD EPYC).", "Together these used 2.6 vCPU-hours."]}}